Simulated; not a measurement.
{"formula": "Pd3In", "space_group": "Pmmn", "property": "plasma frequency and Fermi velocity", "method": {"name": "r²SCAN", "program": "The DFT code and BoltzTraP2 26.3.1", "known_error": "In our tests on 28 metals, its plasma frequencies missed the measured ones by 13% in the median and were mostly too high, most of all in the magnets Fe and FeSn, at 1.7 and 2.6 times the measured."}, "notes": ["BoltzTraP2 interpolated the bands from 678 irreducible k-points. The sums over the Fermi surface are at 300 K, without spin–orbit coupling. The plasma frequency is Drude's, unscreened. All electrons are taken to have one mean free path λ, which isn't calculated. Correlations that make electrons heavier are left out."], "caution": "The crystal's structure or ground state is in some doubt; see the notes after the results.", "structure": {"origin_choice": 2, "cell": {"a": 4.613, "b": 5.813, "c": 4.77}, "sites": [["Pd", "2a", 0.25, 0.25, 0.1854], ["Pd", "4e", 0.25, 0.5014, 0.681], ["In", "2b", 0.25, 0.75, 0.1806]], "relaxed_in": "r²SCAN", "starting_structure": "a calculated one from the Alexandria database"}, "values": {"plasma_frequency_eV": 5.42, "rms_fermi_velocity_1e5_m_per_s": 7.23, "resistivity_times_mean_free_path_1e-16_ohm_m2": 12.6, "lowest_plasma_frequency_eV": 5.31, "highest_plasma_frequency_eV": 5.52, "resistivity_times_mean_free_path_along_best_axis_1e-16_ohm_m2": 12.2, "resistivity_times_mean_free_path_along_worst_axis_1e-16_ohm_m2": 13.5}, "ground_state": {"method": "r²SCAN", "program": "dft", "energy_above_hull_meV_per_atom": 14, "magnetic_order": "none"}, "notes_on_the_results": {"notes": ["The plasma frequency is 5.52 eV along a, 5.42 along c and 5.31 along b, with a root mean square of 5.42. On their own k-mesh, these sums have 0.34 states per eV and atom at the Fermi level.", "The resistivity times λ is 12.2 × 10⁻¹⁶ Ω m² along a, 12.2 along c and 13.5 along b, with a harmonic mean of 12.6.", "The remaining notes are on the crystal's structure and ground state.", "The crystal lies 14 meV per atom above another structure of this formula, one from the Materials Project in space group I4/mmm."]}, "run_times": {"this_property": ["r²SCAN single point with band energies (8 atoms, 360 k-points, bands at 112 k-points): 32 s on 4 vCPUs (Intel Xeon).", "r²SCAN single point with band energies, 4 runs (8 atoms, 360 k-points): from 7 s (bands at 270 k-points) to 22 s (bands at 320 k-points) on 16 vCPUs, summing to 62 s.", "BoltzTraP2, band interpolation and Boltzmann transport, 3 runs (8 atoms, 8 bands): from 12 s (270 irreducible k-points) to 16 s (112 irreducible k-points) on 4 vCPUs (AMD EPYC), summing to 43 s.", "Together these used 22 vCPU-minutes."]}}